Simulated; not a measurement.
{"formula": "Rb2WOCl5", "space_group": "I4mm", "property": "a calculation that gave no result", "of": {"calculation": "magnetocrystalline anisotropy", "settings": {"functional": "r2SCAN", "self-consistent": false}}, "method": {"name": "magnetocrystalline anisotropy, for the crystal as relaxed in r²SCAN+U+rVV10 (U = 3 eV on W)", "program": "dft"}, "notes": ["The remaining notes are on the crystal's structure and ground state.", "The magnetic orders were compared without spin–orbit coupling, which is strong on W, and can change which is lowest.", "r²SCAN+U+rVV10 can choose the wrong magnetic order, or give one to a crystal that really has none.", "A U can give moments to a compound with one d electron that really has none, as it does the metal SrVO₃, and VO₂, whose ions really pair."], "caution": "The crystal's structure or ground state is in some doubt; see the notes after the results.", "structure": {"cell": {"a": 6.98, "c": 9.671}, "sites": [["Rb", "4b", 0, 0.5, 0], ["W", "2a", 0, 0, 0.2283], ["O", "2a", 0, 0, 0.0518], ["Cl", "2a", 0, 0, 0.4902], ["Cl", "8c", 0.2426, 0.2426, 0.2513]], "relaxed_in": "r²SCAN+U+rVV10 (U = 3 eV on W)", "starting_structure": "a calculated one from the Alexandria database"}, "ground_state": {"method": "r²SCAN+U+rVV10", "program": "dft", "energy_above_hull_meV_per_atom": 0, "magnetic_order": "antiferromagnetic"}, "notes_on_the_results": {"notes": ["The anisotropy is not settled, since the spins' response to spin–orbit coupling could not be solved in second variation. Self-consistent runs, which don't need that response, weren't made.", "The remaining notes are on the crystal's structure and ground state.", "The gap in r²SCAN+U+rVV10 may be too narrow, but a U on Mo or W can also open a gap in a crystal that is really a metal."]}, "run_times": {"this_calculation": ["r²SCAN single point with force-theorem magnetic anisotropy, stopped by an error (18 atoms, 32 k-points, spin-polarised): 2.1 min on 16 vCPUs (Intel Xeon).", "r²SCAN single point (18 atoms, 32 k-points, spin-polarised): 56 s on 4 vCPUs (Intel Xeon).", "pymatgen, Ewald sums of magnetic dipoles: 1 s on 4 vCPUs (Intel Xeon).", "Together these used 38 vCPU-minutes."]}}